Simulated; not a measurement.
{"formula": "Rb2ThSi3O9", "space_group": "P6_3/m", "property": "lattice thermal conductivity", "of": {"temperature_K": 300}, "method": {"name": "the phonons' Boltzmann equation with three-phonon, four-phonon and isotope scattering, and wave-like tunnelling between branches, on forces from r²SCAN", "program": "The DFT code, phono3py 4.13 and FourPhonon 1.3, with our own scripts for the force constants", "known_error": "In our tests near 300 K, some in PBEsol, crystals that were too anharmonic for this method or had imaginary modes came out at 0.3 to 4 times the measured value."}, "notes": ["An element's sites are numbered in the order in which the structure lists them.", "Wavevectors q are in the reciprocal axes of the conventional cell.", "The vibrations are calculated without spin–orbit coupling, which can shift them with such heavy atoms.", "The remaining notes are on the crystal's structure and ground state.", "The gap in r²SCAN is typically 20 to 30% too narrow, by our tests."], "caution": "Some of these results are doubtful; see the notes after them.", "structure": {"cell": {"a": 7.312, "c": 10.644}, "sites": [["Rb", "4f", "1/3", "2/3", 0.0566], ["Th", "2b", 0, 0, 0], ["Si", "6h", 0.4013, 0.1316, 0.25], ["O", "6h", 0.4913, 0.3882, 0.25], ["O", "12i", 0.0288, 0.7548, 0.6224]], "relaxed_in": "r²SCAN", "starting_structure": "a measured one from the Crystallography Open Database"}, "values": {"conductivity_W_per_m_K": null}, "ground_state": {"method": "r²SCAN", "program": "dft", "energy_above_hull_meV_per_atom": 0, "magnetic_order": "none"}, "notes_on_the_results": {"notes": ["The conductivity isn't settled, since the calculation gives its phonons a mean width of 11.0% of their frequencies, which is too wide for the method, whose limit is 8%. That width may be the method's error, since the crystal has stiff bonds, with phonons up to 1118 cm⁻¹, and where such bonds swing, as in a molecular ion, this method can overstate four-phonon scattering. Without four-phonon scattering, whose calculated rates are unsure once they are so high, the mean width would be 4.3%. The fitted force constants give no imaginary phonon.", "The solution itself came to 0.73 W/(m K), as a mean over directions. That and the figures below may be far off, and count as no values. In our tests, crystals that were too anharmonic mostly came out at 0.4 to 0.9 times their measured conductivities, but CuI at 4 times. The force constants were fitted to the forces in 48 randomly displaced supercells, with Born charges found by perturbation theory with r²SCAN.", "By direction, the solution came to 0.71 W/(m K) in the plane of a and b, and 0.78 along c.", "The heat capacity is 1.78 MJ/(m³ K). In displacements as large as classical thermal motion's, the cubic forces are 15% of the harmonic ones. The strongest bonds set that figure, which says little of a loosely held atom. Over all the modes, most of which carry little heat, the phonons' widths are on average 11.0% of their frequencies, and would be 4.3% without four-phonon scattering. Four-phonon collisions make 38% of the scattering of those that carry the heat.", "Half of the heat is carried by phonons below 44 cm⁻¹, and nine tenths below 445, in a spectrum that reaches 1118 and whose widest gap runs from 750 to 907. Half is carried by free paths of over 1.8 nm, in modes that hold 1.2% of the heat capacity. Half is carried by phonons that are faster than 1.9 km/s, and half by those that live longer than 1.2 ps. These medians follow whichever modes still carry the heat, so more scattering can raise them.", "By frequency, in steps of 100 cm⁻¹ from zero, the shares of the heat are 67, 9, 2, 9, 7 and 3%, with 4% above 600. By branch, counted from the lowest at each wavevector, the first 6 carry 13, 24, 15, 2, 2 and 0%, and the other 84 together 45%.", "These are the 8 modes with the largest shares of the heat on this mesh of 245 wavevectors, each with its number of equivalent wavevectors, its frequency, speed and lifetime, and their joint share: branch 2 at q = (1/7, 0, 0), ×6, 20 cm⁻¹, 2.5 km/s, 14 ps, 10.5%; branch 2 at q = (1/7, 0, 1/5), ×12, 26 cm⁻¹, 2.4 km/s, 6.5 ps, 7.3%; branch 3 at q = (1/7, 0, 0), ×6, 35 cm⁻¹, 4.4 km/s, 3.1 ps, 7.2%; branch 3 at q = (0, 0, 1/5), ×2, 31 cm⁻¹, 4.7 km/s, 5.5 ps, 4.3%; branch 1 at q = (1/7, 0, 1/5), ×12, 24 cm⁻¹, 2.0 km/s, 4.7 ps, 3.6%; branch 1 at q = (1/7, 0, 0), ×6, 19 cm⁻¹, 2.4 km/s, 4.4 ps, 3.1%; branch 2 at q = (1/7, 0, 2/5), ×12, 35 cm⁻¹, 1.9 km/s, 3.5 ps, 1.9%; branch 3 at q = (1/7, 0, 1/5), ×12, 44 cm⁻¹, 3.5 km/s, 0.61 ps, 1.4%. The modes nearest Γ also stand for the longer waves that the mesh misses, so their shares, and those of the lowest frequencies, depend on the mesh. The four-phonon rates are sampled at random, so the lifetime and share of a mode that is scattered mostly that way can be far off.", "It would be 43% higher without four-phonon scattering, 1% higher with one isotope of each element, and the same by relaxation times. Tunnelling between modes gives 56% of it, or 0.41 W/(m K), which is left out of the shares of the heat above. Our own correction for the longest sound waves, which phono3py's mesh samples poorly, gives 7% of the conductivity. In grains of 100 nm, whose walls scatter every phonon, it is 0.70 W/(m K), or 96% as much. That includes 0.41 W/(m K) of tunnelling, which was calculated again with the walls' scattering added to the modes' widths. Of the heat in those grains, tunnelling aside, half is carried below 52 cm⁻¹ and nine tenths below 450, and the lowest three branches carry 47%. With tunnelling, the conductivity within such a grain is 0.68 W/(m K) along a, 0.68 along b and 0.75 along c. Tunnelling isn't calculated again for the mean values without four-phonon scattering and with one isotope of each element, but is held at 0.41 W/(m K).", "By the fitted force constants, the lowest optical mode at Γ is 52 cm⁻¹, moving the atoms mostly perpendicular to c, with 75% of its kinetic energy on Rb, 13% on Th and 12% on O; and the lowest mode of the waves that double the cell, at M, is 13 cm⁻¹, with 47% of its kinetic energy on O (24% on O2 and 23% on O1) and 42% on Th. Under 40 cm⁻¹ the fit can be off by tens of cm⁻¹, and can hide a weak instability. A mode can be low because its atoms are heavy, so these shares needn't show which atom is held most loosely.", "At 300 K its phonons are strongly damped. Heat then also shifts their frequencies, which is left out, and can change the value by a third or more. The widths and the four-phonon share may be too high, and the conductivity too low, since the crystal has stiff bonds, with phonons up to 1118 cm⁻¹, and where such bonds swing, as in a molecular ion, this method can overstate four-phonon scattering.", "In its harmonic spectrum, by frozen waves, a mode at Γ or on the zone's boundary is too soft, beside the calculation's noise, to be sure of its frequency or that it's real."]}, "run_times": {"this_property": ["Drawing of randomly displaced supercells: 2 s on 4 vCPUs (AMD EPYC).", "r²SCAN single point, 50 runs: from 11 s (90 atoms, 2 k-points) to 50 s (150 atoms, 4 k-points) on 16 vCPUs (AMD EPYC), summing to 17 min.", "r²SCAN single point, 2 runs (90 atoms, 1 k-point): 20 to 23 s each on 4 vCPUs (AMD EPYC).", "r²SCAN DFPT permittivity and Born charges with their ground state (30 atoms, 48 k-points, further k-points of its own for the field's response): 28 s on 16 vCPUs (AMD EPYC).", "phono3py and FourPhonon, phonon Boltzmann transport with three-phonon scattering and randomly sampled four-phonon processes, after a fit of force constants to given forces (30 atoms, 245 three-phonon q-points): 5.5 min on 16 vCPUs (Intel Xeon).", "Together these used 6.1 vCPU-hours."]}}